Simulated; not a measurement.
{"series": "on α-cristobalite SiO₂(101) with 4.9 single silanols per nm²: first ZrCl₄ binds at O–H and loses Cl as HCl; and in this step H₂O replaces the grafted group's Cl with OH, releasing HCl, with or without a helper, whose own adsorption counts in energies from the gas", "what_changes": "the helping molecule", "about": "These values are gathered from the members' own records, and the series may have further members that aren't given here. A pair of members is compared in the methods that have both. The methods disagree on it if two put it in opposite orders, each by more than any stated margin, and it's otherwise too close to tell if one is within that margin. Signs are counted likewise. A percentage is null where the mean size is within the margin. Agreement between methods doesn't show that they're right.", "quantities": [{"quantity": "the barrier from the lowest earlier minimum on the surface to the saddle, in eV", "methods_and_checks": [{"for": ["none"], "about": "Plane-wave PAW DFT on slabs in the DFT code, with no zero-point terms. A learned potential proposed the structures, r²SCAN+rVV10 converged them, and any other method is a single point on those. This sort of step missed our check against measurements. Against 4 measured apparent activation energies, of silanes with silica's OH and of water with Al–CH₃, with zero-point terms added, r²SCAN+rVV10 was off by 0.27 eV on average (31% of their mean size), and too low in 2. On the same structures the error was 0.26 eV (30%) in HSE06-D3(BJ), 0.28 eV (33%) in rev-vdW-DF2, 0.48 eV (56%) in RPBE. Of 5 differences over 0.3 eV between those cases, r²SCAN+rVV10 had the right sign in 3, and was off by 0.45 eV (55%) on average. One reference was measured in supercritical CO₂, and one is our slope through two measured rates. No barrier of a metal precursor, or on a nitride, was checked. As a rough test of energies, one molecule's ligand exchanges in r²SCAN+rVV10 released this share of a whole cycle's measured heat, which includes the film's condensation: 72% for Al₂O₃. RPBE has no dispersion term, so can put a state that dispersion binds, as it does a large adsorbed molecule, far too high. The methods' agreement is therefore also counted without it."}, {"for": ["one H₂O from the gas, which passes the proton on"], "about": "Plane-wave PAW DFT on slabs in the DFT code, with no zero-point terms. A learned potential proposed the structures, r²SCAN+rVV10 converged them, and any other method is a single point on those. This sort of step missed our check against measurements. Against 4 measured apparent activation energies, of silanes with silica's OH and of water with Al–CH₃, with zero-point terms added, r²SCAN+rVV10 was off by 0.27 eV on average (31% of their mean size), and too low in 2. On the same structures the error was 0.26 eV (30%) in HSE06-D3(BJ), 0.28 eV (33%) in rev-vdW-DF2, 0.48 eV (56%) in RPBE. Of 5 differences over 0.3 eV between those cases, r²SCAN+rVV10 had the right sign in 3, and was off by 0.45 eV (55%) on average. One reference was measured in supercritical CO₂, and one is our slope through two measured rates. No barrier of a metal precursor, or on a nitride, was checked. As a rough test of energies, one molecule's ligand exchanges in r²SCAN+rVV10 released this share of a whole cycle's measured heat, which includes the film's condensation: 72% for Al₂O₃. RPBE has no dispersion term, so can put a state that dispersion binds, as it does a large adsorbed molecule, far too high. The methods' agreement is therefore also counted without it. A value “on a cluster” is a hybrid's on the slab, corrected to the named method on a cluster that is cut from it, and so isn't independent of that hybrid's."}], "members": [{"member": "none", "r²SCAN+rVV10": 1.02, "HSE06-D3(BJ)": 1.02, "rev-vdW-DF2": 0.92, "RPBE": 0.83, "ωB97M-V": 1.01}, {"member": "one H₂O from the gas, which passes the proton on", "r²SCAN+rVV10": 1.35, "CCSD(T) on a cluster": 1.48, "HSE06-D3(BJ)": 1.3, "rev-vdW-DF2": 1.21, "RPBE": 0.93, "ωB97M-V": 1.42}], "agreement": {"margin": 0.03, "all methods but RPBE and CCSD(T) on a cluster": {"on_each_member's_sign": {"agree": 2, "disagree": 0}, "on_each_pair's_order": {"agree": 1, "disagree": 0}}, "all methods": {"on_each_member's_sign": {"agree": 2, "disagree": 0}, "on_each_pair's_order": {"agree": 1, "disagree": 0}}, "HSE06-D3(BJ) against r²SCAN+rVV10": {"on_each_member's_sign": {"agree": 2, "disagree": 0}, "on_each_pair's_order": {"agree": 1, "disagree": 0}, "mean_difference": -0.025, "mean_absolute_difference_as_percent_of_the_mean_size": 2.1, "mean_absolute_difference_in_changes_between_members_as_percent_of_their_mean_size": 15.2}, "rev-vdW-DF2 against r²SCAN+rVV10": {"on_each_member's_sign": {"agree": 2, "disagree": 0}, "on_each_pair's_order": {"agree": 1, "disagree": 0}, "mean_difference": -0.12, "mean_absolute_difference_as_percent_of_the_mean_size": 10.1, "mean_absolute_difference_in_changes_between_members_as_percent_of_their_mean_size": 12.1}, "ωB97M-V against r²SCAN+rVV10": {"on_each_member's_sign": {"agree": 2, "disagree": 0}, "on_each_pair's_order": {"agree": 1, "disagree": 0}, "mean_difference": 0.03, "mean_absolute_difference_as_percent_of_the_mean_size": 3.4, "mean_absolute_difference_in_changes_between_members_as_percent_of_their_mean_size": 24.2}, "RPBE against r²SCAN+rVV10": {"on_each_member's_sign": {"agree": 2, "disagree": 0}, "on_each_pair's_order": {"agree": 1, "disagree": 0}, "mean_difference": -0.305, "mean_absolute_difference_as_percent_of_the_mean_size": 25.7, "mean_absolute_difference_in_changes_between_members_as_percent_of_their_mean_size": 69.7}}}, {"quantity": "the largest rise on the whole way from the reactants to the products, any desorption included, in eV", "methods_and_checks": [{"for": ["none"], "about": "Plane-wave PAW DFT on slabs in the DFT code, with no zero-point terms. A learned potential proposed the structures, r²SCAN+rVV10 converged them, and any other method is a single point on those. This sort of step missed our check against measurements. Against 4 measured apparent activation energies, of silanes with silica's OH and of water with Al–CH₃, with zero-point terms added, r²SCAN+rVV10 was off by 0.27 eV on average (31% of their mean size), and too low in 2. On the same structures the error was 0.26 eV (30%) in HSE06-D3(BJ), 0.28 eV (33%) in rev-vdW-DF2, 0.48 eV (56%) in RPBE. Of 5 differences over 0.3 eV between those cases, r²SCAN+rVV10 had the right sign in 3, and was off by 0.45 eV (55%) on average. One reference was measured in supercritical CO₂, and one is our slope through two measured rates. No barrier of a metal precursor, or on a nitride, was checked. As a rough test of energies, one molecule's ligand exchanges in r²SCAN+rVV10 released this share of a whole cycle's measured heat, which includes the film's condensation: 72% for Al₂O₃. RPBE has no dispersion term, so can put a state that dispersion binds, as it does a large adsorbed molecule, far too high. The methods' agreement is therefore also counted without it."}, {"for": ["one H₂O from the gas, which passes the proton on"], "about": "Plane-wave PAW DFT on slabs in the DFT code, with no zero-point terms. A learned potential proposed the structures, r²SCAN+rVV10 converged them, and any other method is a single point on those. This sort of step missed our check against measurements. Against 4 measured apparent activation energies, of silanes with silica's OH and of water with Al–CH₃, with zero-point terms added, r²SCAN+rVV10 was off by 0.27 eV on average (31% of their mean size), and too low in 2. On the same structures the error was 0.26 eV (30%) in HSE06-D3(BJ), 0.28 eV (33%) in rev-vdW-DF2, 0.48 eV (56%) in RPBE. Of 5 differences over 0.3 eV between those cases, r²SCAN+rVV10 had the right sign in 3, and was off by 0.45 eV (55%) on average. One reference was measured in supercritical CO₂, and one is our slope through two measured rates. No barrier of a metal precursor, or on a nitride, was checked. As a rough test of energies, one molecule's ligand exchanges in r²SCAN+rVV10 released this share of a whole cycle's measured heat, which includes the film's condensation: 72% for Al₂O₃. RPBE has no dispersion term, so can put a state that dispersion binds, as it does a large adsorbed molecule, far too high. The methods' agreement is therefore also counted without it. A value “on a cluster” is a hybrid's on the slab, corrected to the named method on a cluster that is cut from it, and so isn't independent of that hybrid's."}], "members": [{"member": "none", "r²SCAN+rVV10": 1.32, "HSE06-D3(BJ)": 1.25, "rev-vdW-DF2": 1.14, "RPBE": 0.85, "ωB97M-V": 1.26}, {"member": "one H₂O from the gas, which passes the proton on", "r²SCAN+rVV10": 2.17, "CCSD(T) on a cluster": 2.01, "HSE06-D3(BJ)": 2.07, "rev-vdW-DF2": 1.94, "RPBE": 1.1, "ωB97M-V": 2.02}], "agreement": {"margin": 0.03, "all methods but RPBE and CCSD(T) on a cluster": {"on_each_member's_sign": {"agree": 2, "disagree": 0}, "on_each_pair's_order": {"agree": 1, "disagree": 0}}, "all methods": {"on_each_member's_sign": {"agree": 2, "disagree": 0}, "on_each_pair's_order": {"agree": 1, "disagree": 0}}, "HSE06-D3(BJ) against r²SCAN+rVV10": {"on_each_member's_sign": {"agree": 2, "disagree": 0}, "on_each_pair's_order": {"agree": 1, "disagree": 0}, "mean_difference": -0.085, "mean_absolute_difference_as_percent_of_the_mean_size": 4.9, "mean_absolute_difference_in_changes_between_members_as_percent_of_their_mean_size": 3.5}, "rev-vdW-DF2 against r²SCAN+rVV10": {"on_each_member's_sign": {"agree": 2, "disagree": 0}, "on_each_pair's_order": {"agree": 1, "disagree": 0}, "mean_difference": -0.205, "mean_absolute_difference_as_percent_of_the_mean_size": 11.7, "mean_absolute_difference_in_changes_between_members_as_percent_of_their_mean_size": 5.9}, "ωB97M-V against r²SCAN+rVV10": {"on_each_member's_sign": {"agree": 2, "disagree": 0}, "on_each_pair's_order": {"agree": 1, "disagree": 0}, "mean_difference": -0.105, "mean_absolute_difference_as_percent_of_the_mean_size": 6.0, "mean_absolute_difference_in_changes_between_members_as_percent_of_their_mean_size": 10.6}, "RPBE against r²SCAN+rVV10": {"on_each_member's_sign": {"agree": 2, "disagree": 0}, "on_each_pair's_order": {"agree": 1, "disagree": 0}, "mean_difference": -0.77, "mean_absolute_difference_as_percent_of_the_mean_size": 44.1, "mean_absolute_difference_in_changes_between_members_as_percent_of_their_mean_size": 70.6}}}, {"quantity": "the saddle's energy from the gas, in eV", "methods_and_checks": [{"for": ["none"], "about": "Plane-wave PAW DFT on slabs in the DFT code, with no zero-point terms. A learned potential proposed the structures, r²SCAN+rVV10 converged them, and any other method is a single point on those. This sort of step missed our check against measurements. Against 4 measured apparent activation energies, of silanes with silica's OH and of water with Al–CH₃, with zero-point terms added, r²SCAN+rVV10 was off by 0.27 eV on average (31% of their mean size), and too low in 2. On the same structures the error was 0.26 eV (30%) in HSE06-D3(BJ), 0.28 eV (33%) in rev-vdW-DF2, 0.48 eV (56%) in RPBE. Of 5 differences over 0.3 eV between those cases, r²SCAN+rVV10 had the right sign in 3, and was off by 0.45 eV (55%) on average. One reference was measured in supercritical CO₂, and one is our slope through two measured rates. No barrier of a metal precursor, or on a nitride, was checked. As a rough test of energies, one molecule's ligand exchanges in r²SCAN+rVV10 released this share of a whole cycle's measured heat, which includes the film's condensation: 72% for Al₂O₃. RPBE has no dispersion term, so can put a state that dispersion binds, as it does a large adsorbed molecule, far too high. The methods' agreement is therefore also counted without it."}, {"for": ["one H₂O from the gas, which passes the proton on"], "about": "Plane-wave PAW DFT on slabs in the DFT code, with no zero-point terms. A learned potential proposed the structures, r²SCAN+rVV10 converged them, and any other method is a single point on those. This sort of step missed our check against measurements. Against 4 measured apparent activation energies, of silanes with silica's OH and of water with Al–CH₃, with zero-point terms added, r²SCAN+rVV10 was off by 0.27 eV on average (31% of their mean size), and too low in 2. On the same structures the error was 0.26 eV (30%) in HSE06-D3(BJ), 0.28 eV (33%) in rev-vdW-DF2, 0.48 eV (56%) in RPBE. Of 5 differences over 0.3 eV between those cases, r²SCAN+rVV10 had the right sign in 3, and was off by 0.45 eV (55%) on average. One reference was measured in supercritical CO₂, and one is our slope through two measured rates. No barrier of a metal precursor, or on a nitride, was checked. As a rough test of energies, one molecule's ligand exchanges in r²SCAN+rVV10 released this share of a whole cycle's measured heat, which includes the film's condensation: 72% for Al₂O₃. RPBE has no dispersion term, so can put a state that dispersion binds, as it does a large adsorbed molecule, far too high. The methods' agreement is therefore also counted without it. A value “on a cluster” is a hybrid's on the slab, corrected to the named method on a cluster that is cut from it, and so isn't independent of that hybrid's."}], "members": [{"member": "none", "r²SCAN+rVV10": 0.0, "HSE06-D3(BJ)": 0.1, "rev-vdW-DF2": 0.02, "RPBE": 0.35, "ωB97M-V": 0.02}, {"member": "one H₂O from the gas, which passes the proton on", "r²SCAN+rVV10": -0.56, "CCSD(T) on a cluster": -0.29, "HSE06-D3(BJ)": -0.46, "rev-vdW-DF2": -0.49, "RPBE": 0.08, "ωB97M-V": -0.38}], "agreement": {"margin": 0.03, "all methods but RPBE and CCSD(T) on a cluster": {"on_each_member's_sign": {"agree": 1, "disagree": 0, "too_close_to_tell": 1}, "on_each_pair's_order": {"agree": 1, "disagree": 0}}, "all methods": {"on_each_member's_sign": {"agree": 0, "disagree": 1, "too_close_to_tell": 1}, "on_each_pair's_order": {"agree": 1, "disagree": 0}}, "HSE06-D3(BJ) against r²SCAN+rVV10": {"on_each_member's_sign": {"agree": 1, "disagree": 0, "too_close_to_tell": 1}, "on_each_pair's_order": {"agree": 1, "disagree": 0}, "mean_difference": 0.1, "mean_absolute_difference_as_percent_of_the_mean_size": 35.7, "mean_absolute_difference_in_changes_between_members_as_percent_of_their_mean_size": 0.0}, "rev-vdW-DF2 against r²SCAN+rVV10": {"on_each_member's_sign": {"agree": 1, "disagree": 0, "too_close_to_tell": 1}, "on_each_pair's_order": {"agree": 1, "disagree": 0}, "mean_difference": 0.045, "mean_absolute_difference_as_percent_of_the_mean_size": 16.1, "mean_absolute_difference_in_changes_between_members_as_percent_of_their_mean_size": 8.9}, "ωB97M-V against r²SCAN+rVV10": {"on_each_member's_sign": {"agree": 1, "disagree": 0, "too_close_to_tell": 1}, "on_each_pair's_order": {"agree": 1, "disagree": 0}, "mean_difference": 0.1, "mean_absolute_difference_as_percent_of_the_mean_size": 35.7, "mean_absolute_difference_in_changes_between_members_as_percent_of_their_mean_size": 28.6}, "RPBE against r²SCAN+rVV10": {"on_each_member's_sign": {"agree": 0, "disagree": 1, "too_close_to_tell": 1}, "on_each_pair's_order": {"agree": 1, "disagree": 0}, "mean_difference": 0.495, "mean_absolute_difference_as_percent_of_the_mean_size": 176.8, "mean_absolute_difference_in_changes_between_members_as_percent_of_their_mean_size": 51.8}}}, {"quantity": "the adsorption energy, in eV", "methods_and_checks": [{"for": ["none"], "about": "Plane-wave PAW DFT on slabs in the DFT code, with no zero-point terms. A learned potential proposed the structures, r²SCAN+rVV10 converged them, and any other method is a single point on those. This sort of step missed our check against measurements. Against 4 measured apparent activation energies, of silanes with silica's OH and of water with Al–CH₃, with zero-point terms added, r²SCAN+rVV10 was off by 0.27 eV on average (31% of their mean size), and too low in 2. On the same structures the error was 0.26 eV (30%) in HSE06-D3(BJ), 0.28 eV (33%) in rev-vdW-DF2, 0.48 eV (56%) in RPBE. Of 5 differences over 0.3 eV between those cases, r²SCAN+rVV10 had the right sign in 3, and was off by 0.45 eV (55%) on average. One reference was measured in supercritical CO₂, and one is our slope through two measured rates. No barrier of a metal precursor, or on a nitride, was checked. As a rough test of energies, one molecule's ligand exchanges in r²SCAN+rVV10 released this share of a whole cycle's measured heat, which includes the film's condensation: 72% for Al₂O₃. RPBE has no dispersion term, so can put a state that dispersion binds, as it does a large adsorbed molecule, far too high. The methods' agreement is therefore also counted without it."}, {"for": ["one H₂O from the gas, which passes the proton on"], "about": "Plane-wave PAW DFT on slabs in the DFT code, with no zero-point terms. A learned potential proposed the structures, r²SCAN+rVV10 converged them, and any other method is a single point on those. This sort of step missed our check against measurements. Against 4 measured apparent activation energies, of silanes with silica's OH and of water with Al–CH₃, with zero-point terms added, r²SCAN+rVV10 was off by 0.27 eV on average (31% of their mean size), and too low in 2. On the same structures the error was 0.26 eV (30%) in HSE06-D3(BJ), 0.28 eV (33%) in rev-vdW-DF2, 0.48 eV (56%) in RPBE. Of 5 differences over 0.3 eV between those cases, r²SCAN+rVV10 had the right sign in 3, and was off by 0.45 eV (55%) on average. One reference was measured in supercritical CO₂, and one is our slope through two measured rates. No barrier of a metal precursor, or on a nitride, was checked. As a rough test of energies, one molecule's ligand exchanges in r²SCAN+rVV10 released this share of a whole cycle's measured heat, which includes the film's condensation: 72% for Al₂O₃. RPBE has no dispersion term, so can put a state that dispersion binds, as it does a large adsorbed molecule, far too high. The methods' agreement is therefore also counted without it. A value “on a cluster” is a hybrid's on the slab, corrected to the named method on a cluster that is cut from it, and so isn't independent of that hybrid's."}], "members": [{"member": "none", "r²SCAN+rVV10": -1.02, "HSE06-D3(BJ)": -0.93, "rev-vdW-DF2": -0.9, "RPBE": -0.49, "ωB97M-V": -0.99}, {"member": "one H₂O from the gas, which passes the proton on", "r²SCAN+rVV10": -1.9, "CCSD(T) on a cluster": -1.77, "HSE06-D3(BJ)": -1.76, "rev-vdW-DF2": -1.71, "RPBE": -0.85, "ωB97M-V": -1.8}], "agreement": {"margin": 0.03, "all methods but RPBE and CCSD(T) on a cluster": {"on_each_member's_sign": {"agree": 2, "disagree": 0}, "on_each_pair's_order": {"agree": 1, "disagree": 0}}, "all methods": {"on_each_member's_sign": {"agree": 2, "disagree": 0}, "on_each_pair's_order": {"agree": 1, "disagree": 0}}, "HSE06-D3(BJ) against r²SCAN+rVV10": {"on_each_member's_sign": {"agree": 2, "disagree": 0}, "on_each_pair's_order": {"agree": 1, "disagree": 0}, "mean_difference": 0.115, "mean_absolute_difference_as_percent_of_the_mean_size": 7.9, "mean_absolute_difference_in_changes_between_members_as_percent_of_their_mean_size": 5.7}, "rev-vdW-DF2 against r²SCAN+rVV10": {"on_each_member's_sign": {"agree": 2, "disagree": 0}, "on_each_pair's_order": {"agree": 1, "disagree": 0}, "mean_difference": 0.155, "mean_absolute_difference_as_percent_of_the_mean_size": 10.6, "mean_absolute_difference_in_changes_between_members_as_percent_of_their_mean_size": 8.0}, "ωB97M-V against r²SCAN+rVV10": {"on_each_member's_sign": {"agree": 2, "disagree": 0}, "on_each_pair's_order": {"agree": 1, "disagree": 0}, "mean_difference": 0.065, "mean_absolute_difference_as_percent_of_the_mean_size": 4.5, "mean_absolute_difference_in_changes_between_members_as_percent_of_their_mean_size": 8.0}, "RPBE against r²SCAN+rVV10": {"on_each_member's_sign": {"agree": 2, "disagree": 0}, "on_each_pair's_order": {"agree": 1, "disagree": 0}, "mean_difference": 0.79, "mean_absolute_difference_as_percent_of_the_mean_size": 54.1, "mean_absolute_difference_in_changes_between_members_as_percent_of_their_mean_size": 59.1}}}, {"quantity": "the reaction energy, in eV", "methods_and_checks": [{"for": ["none"], "about": "Plane-wave PAW DFT on slabs in the DFT code, with no zero-point terms. A learned potential proposed the structures, r²SCAN+rVV10 converged them, and any other method is a single point on those. This sort of step missed our check against measurements. Against 4 measured apparent activation energies, of silanes with silica's OH and of water with Al–CH₃, with zero-point terms added, r²SCAN+rVV10 was off by 0.27 eV on average (31% of their mean size), and too low in 2. On the same structures the error was 0.26 eV (30%) in HSE06-D3(BJ), 0.28 eV (33%) in rev-vdW-DF2, 0.48 eV (56%) in RPBE. Of 5 differences over 0.3 eV between those cases, r²SCAN+rVV10 had the right sign in 3, and was off by 0.45 eV (55%) on average. One reference was measured in supercritical CO₂, and one is our slope through two measured rates. No barrier of a metal precursor, or on a nitride, was checked. As a rough test of energies, one molecule's ligand exchanges in r²SCAN+rVV10 released this share of a whole cycle's measured heat, which includes the film's condensation: 72% for Al₂O₃. RPBE has no dispersion term, so can put a state that dispersion binds, as it does a large adsorbed molecule, far too high. The methods' agreement is therefore also counted without it."}, {"for": ["one H₂O from the gas, which passes the proton on"], "about": "Plane-wave PAW DFT on slabs in the DFT code, with no zero-point terms. A learned potential proposed the structures, r²SCAN+rVV10 converged them, and any other method is a single point on those. This sort of step missed our check against measurements. Against 4 measured apparent activation energies, of silanes with silica's OH and of water with Al–CH₃, with zero-point terms added, r²SCAN+rVV10 was off by 0.27 eV on average (31% of their mean size), and too low in 2. On the same structures the error was 0.26 eV (30%) in HSE06-D3(BJ), 0.28 eV (33%) in rev-vdW-DF2, 0.48 eV (56%) in RPBE. Of 5 differences over 0.3 eV between those cases, r²SCAN+rVV10 had the right sign in 3, and was off by 0.45 eV (55%) on average. One reference was measured in supercritical CO₂, and one is our slope through two measured rates. No barrier of a metal precursor, or on a nitride, was checked. As a rough test of energies, one molecule's ligand exchanges in r²SCAN+rVV10 released this share of a whole cycle's measured heat, which includes the film's condensation: 72% for Al₂O₃. RPBE has no dispersion term, so can put a state that dispersion binds, as it does a large adsorbed molecule, far too high. The methods' agreement is therefore also counted without it. A value “on a cluster” is a hybrid's on the slab, corrected to the named method on a cluster that is cut from it, and so isn't independent of that hybrid's."}], "members": [{"member": "none", "r²SCAN+rVV10": 0.3, "HSE06-D3(BJ)": 0.32, "rev-vdW-DF2": 0.24, "RPBE": 0.18, "ωB97M-V": 0.27}, {"member": "one H₂O from the gas, which passes the proton on", "r²SCAN+rVV10": 0.27, "CCSD(T) on a cluster": 0.24, "HSE06-D3(BJ)": 0.31, "rev-vdW-DF2": 0.23, "RPBE": 0.25, "ωB97M-V": 0.22}], "agreement": {"margin": 0.03, "all methods but RPBE and CCSD(T) on a cluster": {"on_each_member's_sign": {"agree": 2, "disagree": 0}, "on_each_pair's_order": {"agree": 0, "disagree": 0, "too_close_to_tell": 1}}, "all methods": {"on_each_member's_sign": {"agree": 2, "disagree": 0}, "on_each_pair's_order": {"agree": 0, "disagree": 1}}, "HSE06-D3(BJ) against r²SCAN+rVV10": {"on_each_member's_sign": {"agree": 2, "disagree": 0}, "on_each_pair's_order": {"agree": 0, "disagree": 0, "too_close_to_tell": 1}, "mean_difference": 0.03, "mean_absolute_difference_as_percent_of_the_mean_size": 10.5, "mean_absolute_difference_in_changes_between_members_as_percent_of_their_mean_size": null}, "rev-vdW-DF2 against r²SCAN+rVV10": {"on_each_member's_sign": {"agree": 2, "disagree": 0}, "on_each_pair's_order": {"agree": 0, "disagree": 0, "too_close_to_tell": 1}, "mean_difference": -0.05, "mean_absolute_difference_as_percent_of_the_mean_size": 17.5, "mean_absolute_difference_in_changes_between_members_as_percent_of_their_mean_size": null}, "ωB97M-V against r²SCAN+rVV10": {"on_each_member's_sign": {"agree": 2, "disagree": 0}, "on_each_pair's_order": {"agree": 0, "disagree": 0, "too_close_to_tell": 1}, "mean_difference": -0.04, "mean_absolute_difference_as_percent_of_the_mean_size": 14.0, "mean_absolute_difference_in_changes_between_members_as_percent_of_their_mean_size": null}, "RPBE against r²SCAN+rVV10": {"on_each_member's_sign": {"agree": 2, "disagree": 0}, "on_each_pair's_order": {"agree": 0, "disagree": 0, "too_close_to_tell": 1}, "mean_difference": -0.07, "mean_absolute_difference_as_percent_of_the_mean_size": 24.6, "mean_absolute_difference_in_changes_between_members_as_percent_of_their_mean_size": null}}}]}